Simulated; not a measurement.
{"formula": "Yb2MnH6", "space_group": "Fm-3m", "property": "Bader charges", "method": {"name": "r²SCAN, with Bader's analysis of the density", "program": "our DFT code", "known_error": "In our tests on over 100 crystals, our DFT code's and VASP's mean charges of an element differed by 0.01 e in the median, and by about 0.3 e at most, in perchlorates, where our DFT code's match a calculation with all the electrons."}, "notes": ["A Bader charge is not an oxidation state: in a salt it's usually smaller, and in an alloy it also counts how the atoms share the space.", "Our own script averages the atoms' charges, and gives any maximum of the density on a bond between two like atoms of a non-metal or metalloid to those atoms.", "Electrons between the atoms, as in an electride, count as an atom's unless the density has a maximum there.", "The values leave out spin–orbit coupling.", "The remaining notes are on the crystal's structure and ground state.", "r²SCAN binds trivalent Yb too weakly, by about 0.6 eV for each Yb atom beyond its usual error, and divalent YbCl₂ by 0.4, in our tests against measurement. It also puts Yb's filled 4f levels too high, which narrows the gap of a compound of divalent Yb or closes it.", "r²SCAN can give a metal moments that are too large, or that the real one lacks, and can choose the wrong order."], "caution": "The crystal's structure or ground state is in some doubt; see the notes after the results.", "values": {"mean_charges_e": {"Yb": 1.63, "Mn": 0.32, "H": -0.59}, "mean_basin_volumes_Å3": {"Yb": 14.4, "Mn": 10.9, "H": 7.0}}, "structure": {"cell": {"a": 6.882}, "sites": [["Yb", "8c", 0.25, 0.25, 0.25], ["Mn", "4a", 0, 0, 0], ["H", "24e", 0.2399, 0, 0]], "relaxed_in": "r²SCAN", "starting_structure": "a calculated one from the Alexandria database"}, "ground_state": {"method": "r²SCAN", "program": "our DFT code", "energy_above_hull_meV_per_atom": 0, "magnetic_order": "ferromagnetic", "kind_of_order_is_decided_in_this_method": false}, "notes_on_the_results": {"notes": ["The remaining notes are on the crystal's structure and ground state.", "The magnetic order is undecided, since the lowest states are too close to rank with confidence."]}, "run_times": {"this_property": ["Our DFT code, r²SCAN single point with Bader charges (9 atoms, 12×12×12 k-mesh, spin-polarised): 31 s on 4 vCPUs (Intel Xeon)."]}}